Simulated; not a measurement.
{"formula": "La2Ni2Cu3", "space_group": "C2/m", "property": "plasma frequency and Fermi velocity", "method": {"name": "r²SCAN", "program": "The DFT code and BoltzTraP2 26.3.1", "known_error": "In our tests on 28 metals, its plasma frequencies missed the measured ones by 13% in the median and were mostly too high, most of all in the magnets Fe and FeSn, at 1.7 and 2.6 times the measured."}, "notes": ["BoltzTraP2 interpolated the bands from 1224 irreducible k-points. The sums over the Fermi surface are at 300 K, without spin–orbit coupling. The plasma frequency is Drude's, unscreened. All electrons are taken to have one mean free path λ, which isn't calculated. Correlations that make electrons heavier are left out."], "structure": {"cell": {"a": 9.806, "b": 4.068, "c": 6.933, "beta": 116.87}, "sites": [["La", "4i", 0.3716, 0, 0.2425], ["Ni", "4i", 0.3681, 0, 0.8116], ["Cu", "2a", 0, 0, 0], ["Cu", "4i", 0.1567, 0, 0.4273]], "relaxed_in": "r²SCAN", "starting_structure": "a calculated one from the Alexandria database"}, "values": {"plasma_frequency_eV": 3.15, "rms_fermi_velocity_1e5_m_per_s": 4.26, "resistivity_times_mean_free_path_1e-16_ohm_m2": 22.4, "lowest_plasma_frequency_eV": 2.11, "highest_plasma_frequency_eV": 3.81, "resistivity_times_mean_free_path_along_best_axis_1e-16_ohm_m2": 16.3, "resistivity_times_mean_free_path_along_worst_axis_1e-16_ohm_m2": 45.7}, "ground_state": {"method": "r²SCAN", "program": "dft", "energy_above_hull_meV_per_atom": 28, "magnetic_order": "none"}, "notes_on_the_results": {"notes": ["The plasma frequency is 3.81 eV along b, 3.28 at 13° from the normal to the ab plane and 2.11 at 13° from a, with a root mean square of 3.15. On their own k-mesh, these sums have 0.37 states per eV and atom at the Fermi level.", "The resistivity times λ is 16.3 × 10⁻¹⁶ Ω m² along b, 19.8 at 13° from the normal to the ab plane and 45.7 at 13° from a, with a harmonic mean of 22.4."]}, "run_times": {"this_property": ["r²SCAN single point with band energies, 5 runs (7 atoms, 400 k-points): from 10 s (bands at 320 k-points) to 22 s (bands at 1,224 k-points) on 16 vCPUs (AMD EPYC), summing to 75 s.", "BoltzTraP2, band interpolation and Boltzmann transport, 3 runs (7 atoms, 5 bands): from 5 s (186 irreducible k-points) to 11 s (1,224 irreducible k-points) on 4 vCPUs (AMD EPYC), summing to 21 s.", "Together these used 21 vCPU-minutes."]}}